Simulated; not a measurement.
{"formula": "Ba4Si2Te5Se3", "space_group": "P1", "property": "piezoelectric response", "method": {"name": "r²SCAN+rVV10, from the Berry phases and stresses of strained cells, the Born charges and the vibrations at Γ, at 0 K, with the response to a field in r²SCAN", "program": "dft", "known_error": "In our tests of r²SCAN on three crystals like wurtzite, d₃₃ was 2 to 20% from the measured one, and a soft crystal's coefficients, or those whose electrons' and atoms' parts largely cancel, can be much further off."}, "notes": ["The coefficients are the independent ones of one domain, in Voigt's notation, with x along a and y in the plane of a and b. e is for a held strain, and d for a free crystal. Both change sign in the inverted crystal.", "The values leave out spin–orbit coupling.", "The remaining notes are on the crystal's structure and ground state.", "The gap in r²SCAN+rVV10 is typically 20 to 30% too narrow, by our tests.", "With spin–orbit coupling a gap in r²SCAN+rVV10 is usually too narrow, so it needn't be nearer the real one than the gap without."], "caution": "Some of these results are doubtful; see the notes after them.", "structure": {"cell": {"a": 7.277, "b": 7.364, "c": 9.447, "alpha": 71.27, "beta": 89.91, "gamma": 89.97}, "sites": [["Ba", "1a", 0, 0, 0], ["Ba", "1a", 0.0003, 0.9572, 0.5092], ["Ba", "1a", 0.4804, 0.4639, 0.3772], ["Ba", "1a", 0.4864, 0.4251, 0.9035], ["Si", "1a", 0.487, 0.0049, 0.7416], ["Si", "1a", 0.9902, 0.4149, 0.1545], ["Te", "1a", 0.4928, 0.8086, 0.5677], ["Te", "1a", 0.494, 0.8429, 0.0202], ["Te", "1a", 0.754, 0.2279, 0.6791], ["Te", "1a", 0.9918, 0.6124, 0.3273], ["Te", "1a", 0.9946, 0.5866, 0.8785], ["Se", "1a", 0.2387, 0.216, 0.2095], ["Se", "1a", 0.2412, 0.2033, 0.6866], ["Se", "1a", 0.7433, 0.2169, 0.2097]], "relaxed_in": "r²SCAN+rVV10", "starting_structure": "a guess, made by putting other elements into another crystal's structure, and relaxing or resizing it with learned potentials"}, "values": {"largest_longitudinal_e_C_per_m2": 0.09, "largest_longitudinal_d_pC_per_N": 2.5, "largest_shear_d_pC_per_N": 4.2, "size_of_hydrostatic_d_pC_per_N": 0.7, "largest_longitudinal_g_mV_m_per_N": 23.7, "largest_thickness_coupling_k2_percent": 0.1, "largest_shear_thickness_coupling_k2_percent": 0.2, "largest_clamped_film_e31f_C_per_m2": 0.07, "largest_harvesting_figure_GPa": 0.05, "e_C_per_m2": {"e11": -0.03, "e12": 0.01, "e13": 0.05, "e14": -0.01, "e15": -0.01, "e16": 0.04, "e21": -0.02, "e22": 0.0, "e23": 0.01, "e24": -0.03, "e25": -0.02, "e26": 0.0, "e31": 0.0, "e32": -0.01, "e33": -0.05, "e34": 0.0, "e35": 0.05, "e36": 0.01}, "d_pC_per_N": {"d11": -0.7, "d12": -0.4, "d13": 1.4, "d14": 0.4, "d15": -0.9, "d16": 3.8, "d21": -0.6, "d22": 0.9, "d23": -0.1, "d24": -2.0, "d25": -0.9, "d26": 0.3, "d31": 0.3, "d32": 0.5, "d33": -1.4, "d34": -0.7, "d35": 2.5, "d36": 0.9}}, "ground_state": {"method": "r²SCAN+rVV10", "program": "dft", "energy_above_hull_meV_per_atom": 7, "magnetic_order": "none"}, "notes_on_the_results": {"notes": ["Elastic constants, with the atoms free and no field: C₁₁ = 57.0, C₁₂ = 16.4, C₁₃ = 17.2, C₂₂ = 47.8, C₂₃ = 21.7, C₃₃ = 50.4, C₄₄ = 20.1, C₅₅ = 17.9 and C₆₆ = 10.8 GPa, among others.", "The longitudinal e is largest in size along (x, y, z) = (−0.44, −0.21, 0.87), at −0.09 C/m². Of that, +0.02 comes from the electrons with the atoms held, and −0.11 from the atoms' shifts.", "A plate's most nearly longitudinal thickness vibration has a coupling k² of up to 0.1%, with the plate's normal along (x, y, z) = (−0.44, −0.11, 0.89). Along it, the static permittivity with the cell held is 12.1, and the stiffness against stretching is 53 GPa. A shear thickness vibration's k² is up to 0.2%, with the normal along (x, y, z) = (−0.84, 0.00, 0.55). Its motion is along (x, y, z) = (0.49, −0.27, 0.83), with an e of 0.06 C/m² in size and a stiffness at zero field of 19.2 GPa. The static permittivity along that normal is 13.5.", "In a film that its substrate holds in the plane, the transverse coefficient e₃₁,f, which is the charge on its faces for a stretch in the plane, is up to 0.07 C/m² in size, with the film's normal along (x, y, z) = (0.62, 0.12, 0.78). With that normal, e₃₁,f is −0.07 C/m² for a stretch along (x, y, z) = (0.68, −0.58, −0.45), against 0.00 for one across that. Of the −0.07, +0.01 comes from the electrons with the atoms held, and −0.08 from the atoms' shifts. The harvesting figure e₃₁,f²/ε is under 0.1 GPa.", "In size, the largest longitudinal d is 2.5 pC/N, along (x, y, z) = (−0.42, 0.05, 0.90). The largest voltage coefficient g of a plate with electrodes on its faces, which is d over the free crystal's permittivity, both along its normal, is 23.7 mV m/N, along (x, y, z) = (−0.37, 0.12, 0.92). The largest shear coefficient of any cut is 4.2 pC/N in size, with the field along (x, y, z) = (−0.87, 0.21, 0.45), and the shear in a plane that contains the field. The hydrostatic coefficient, which is the polarisation that an equal pressure on all sides gives, is 0.7 pC/N in size.", "No total e here reaches 0.1 C/m², and two programs' values can differ by 0.02 C/m², so e and the figures that follow from it are rough."]}, "run_times": {"this_property": ["r²SCAN+rVV10 finite-difference Γ-point phonons with their ground state (14 atoms, 36 k-points): 13 min on 16 vCPUs (Intel Xeon).", "r²SCAN DFPT permittivity and Born charges with their ground state (14 atoms, 36 k-points, 80-point k-mesh for the density and further k-points of its own for the field's response): 3.8 min on 16 vCPUs (Intel Xeon).", "r²SCAN+rVV10 single point with Berry-phase polarisation, 13 runs (14 atoms, 100 k-points): 14 to 76 s each on 16 vCPUs, summing to 8.0 min.", "Together these used 6.7 vCPU-hours."]}}